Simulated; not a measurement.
{"reaction": "ZrCl3Br → ZrCl2Br + Cl", "what": "Loss of Cl from bromotrichlorozirconium as a radical, in the gas", "about": "Each species is calculated as one uncharged molecule in vacuum, in its lowest form found, whatever its form in a real solid, liquid or vapour. Molecules are chosen to fill series, and some have never been made.", "series": ["Loss of Cl from MCl3Br as a radical, in the gas", "Loss of X from ZrBrX3 as a radical, in the gas", "Loss of Cl from ZrCl3Z as a radical, in the gas"], "method": {"program": "The DFT code, in Gaussian basis sets, with all electrons and scalar relativity (X2C).", "structures": "Shapes, conformers and spins were searched with the learned potential OrbMol-v2. The lowest few of each spin were then relaxed in PBE0-D3(BJ), which also gave the harmonic vibrations. That used x2c-TZVPPall on C and H, and the energies' basis on other atoms.", "energies": "Single points on those structures, each with a search for lower electronic states, in x2c-TZVPPall (quadruple zeta from K on) with added diffuse functions, and with no counterpoise correction. Open shells are unrestricted, and so is a singlet where that lowers it. Each species has the spin that is lowest in ωB97M-V, which is the main method. ωB97M(2) is a double hybrid. Its second-order term can fail badly for a partly filled d shell, above all in the first row.", "CCSD(T)": "On restricted Hartree–Fock orbitals, in x2c-TZVPPall, plus MP2's change on going to x2c-QZVPPall with added diffuse functions. Hf to Hg instead have cc-pwCVTZ-PP and cc-pwCVQZ-PP, with core potentials. The valence is correlated, with any shells just under it, and the rest is frozen. It isn't extrapolated to a complete basis.", "thermal_terms": "An ideal gas at 1 bar, of rigid rotors with PBE0-D3(BJ)'s unscaled harmonic vibrations. The entropy of modes under about 100 cm⁻¹ is damped by Grimme's formula. Only one conformer counts, so entropies and free energies of floppy molecules are rough. All the methods share these terms, and the spin–orbit shift.", "charges_and_bond_orders": "Intrinsic charges and spin populations come from the DFT code's own form of intrinsic atomic orbitals, and bond orders are Wiberg–Mayer indices in similar orbitals.", "spin_orbit_coupling": "Its shift is that of self-consistent two-component PBE0, in a triple-zeta basis with spin–orbit core potentials on heavy atoms. A light degenerate radical has its first-order lowering instead, and a free F, Cl or Br atom has its hydride's shift plus that lowering (an atom's from the DFT code's built-in PBE atom)."}, "check_against_measurements": "This reaction counts as unchecked, as the check had too few cases like it. On 30 measured transition metals' bond enthalpies (nearly all to F, Cl or methyl, and none of them to Zr or Hf), ωB97M-V is off by a mean of 18 kJ/mol (4.8%), and passes the marks that were set beforehand.", "check_of_the_search": "Of 139 random reactions that were searched again, with 2.5 times the effort and other random starts, 0 of 263 species and 2 of 32 saddles came out over 4 kJ/mol lower. The largest fall in a barrier was 41 kJ/mol (13%). The reaction enthalpies moved by a mean of 0.1 kJ/mol (0.04%). That leaves out 1 whose repeat hadn't ended.", "products_less_reactants": {"enthalpy_at_298_K_kJ_per_mol": {"ωB97M-V": 471.9, "PBE0-D3(BJ)": 472.8, "r²SCAN-D4": 480.7, "ωB97M(2)": 472.4, "CCSD(T)": 469.1}, "agreement": "The 5 values agree on its sign. They span 12 kJ/mol, or 2% of ωB97M-V's.", "its_parts_kJ_per_mol": {"ωB97M-V electronic energy": 477.9, "spin–orbit shift": -3.8, "PBE0-D3(BJ) zero-point energy": -4.2, "heating to 298 K": 2.0}, "PBE0-D3(BJ)_entropy_at_298_K_J_per_mol_K": 142, "ωB97M-V_Gibbs_energy_at_1_bar_kJ_per_mol": {"298 K": 430, "500 K": 401, "700 K": 372}, "D3(BJ)_dispersion's_part_of_PBE0's_value_kJ_per_mol": 8.2}, "the_broken_bond_in_PBE0-D3(BJ)": {"ligand": "Cl", "distances_Å": {"Zr–Cl": 2.315}, "bond_order": 1.07, "relaxed_force_constant_N_per_m": 249, "ligand's_intrinsic_charge_e": -0.31, "ligand's_Bader_charge_e": -0.59, "electronic_energy_to_part_the_unrelaxed_fragments_kJ_per_mol": 501, "their_relaxation_afterwards_kJ_per_mol": {"the rest": -23, "the ligand": 0}}, "ceilings_on_the_rate": {"method": "A rough ceiling, as no path was searched: the equilibrium constant, times the rate at which the two products would rejoin if every collision of hard spheres 5 Å across did so, and at most kT/h. A barrier to rejoining, a change of spin or the need to line up makes the real rate lower, perhaps by powers of ten. It's the forward rate alone, in the high-pressure limit, so a small molecule at a reactor's pressure can be far slower, and a surface far faster. The rates aren't checked against measurements, and an error of 10 kJ/mol changes one 8-fold at 300 °C. The methods share their entropies, whose error can be tenfold too, and isn't in the spread.", "200 °C": {"log10_of_the_rate_per_s": {"ωB97M-V": -34.8, "PBE0-D3(BJ)": -34.9, "r²SCAN-D4": -35.8, "ωB97M(2)": -34.9, "CCSD(T)": -34.5}, "spread_across_methods_in_powers_of_ten": 1.3, "in_ωB97M-V": {"set_by": "the products' parting", "ΔH_kJ_per_mol": 472, "log10_of_the_prefactor_of_exp(−ΔH/RT)_per_s": 17.3}}, "300 °C": {"log10_of_the_rate_per_s": {"ωB97M-V": -25.8, "PBE0-D3(BJ)": -25.8, "r²SCAN-D4": -26.6, "ωB97M(2)": -25.8, "CCSD(T)": -25.5}, "spread_across_methods_in_powers_of_ten": 1.1, "in_ωB97M-V": {"set_by": "the products' parting", "ΔH_kJ_per_mol": 472, "log10_of_the_prefactor_of_exp(−ΔH/RT)_per_s": 17.2}}, "400 °C": {"log10_of_the_rate_per_s": {"ωB97M-V": -19.4, "PBE0-D3(BJ)": -19.5, "r²SCAN-D4": -20.1, "ωB97M(2)": -19.4, "CCSD(T)": -19.2}, "spread_across_methods_in_powers_of_ten": 0.9, "in_ωB97M-V": {"set_by": "the products' parting", "ΔH_kJ_per_mol": 472, "log10_of_the_prefactor_of_exp(−ΔH/RT)_per_s": 17.2}}}, "species": [{"species": "ZrCl3Br", "name": "bromotrichlorozirconium", "formula": "BrCl3Zr", "spin": "singlet", "starts_relaxed": {"by the learned potential": 16, "by DFT, until clearly higher": 3}, "in_PBE0-D3(BJ)": {"bonds_to_the_centre": [{"ligand": "Cl", "count": 3, "distances_Å": {"Zr–Cl": 2.315}, "bond_order": 1.07, "relaxed_force_constant_N_per_m": 249, "ligand's_intrinsic_charge_e": -0.31}, {"ligand": "Br", "count": 1, "distances_Å": {"Zr–Br": 2.466}, "bond_order": 1.1, "relaxed_force_constant_N_per_m": 212, "ligand's_intrinsic_charge_e": -0.28}], "angles_degrees": {"Br–Zr–Cl": [109, 110], "Cl–Zr–Cl": [109]}, "centre's_charge_e": {"intrinsic": 1.22, "Bader": 2.33}, "dipole_moment_D": 0.15, "highest_filled_level_eV": -9.21, "orbital_gap_eV": 6.48, "zero_point_energy_kJ_per_mol": 12.0, "entropy_at_298_K_J_per_mol_K": 384, "strongest_harmonic_infrared_bands_[cm⁻¹,km/mol]": [[101, 3], [292, 31], [398, 61], [426, 225]], "atoms_Å": "Zr 0.000 0.000 0.000; Cl -1.564 -1.008 -1.377; Cl 2.085 -0.097 -1.001; Cl -0.589 2.212 0.342; Br 0.069 -1.177 2.166"}}, {"species": "ZrCl2Br", "name": "bromodichlorozirconium", "formula": "BrCl2Zr", "spin": "doublet", "⟨S²⟩_in_ωB97M-V": 0.751, "starts_relaxed": {"by the learned potential": 16, "by DFT, until clearly higher": 5}, "in_PBE0-D3(BJ)": {"bonds_to_the_centre": [{"ligand": "Cl", "count": 2, "distances_Å": {"Zr–Cl": 2.325}, "bond_order": 1.04, "relaxed_force_constant_N_per_m": 235, "ligand's_intrinsic_charge_e": -0.35}, {"ligand": "Br", "count": 1, "distances_Å": {"Zr–Br": 2.476}, "bond_order": 1.06, "relaxed_force_constant_N_per_m": 200, "ligand's_intrinsic_charge_e": -0.33}], "angles_degrees": {"Br–Zr–Cl": [120], "Cl–Zr–Cl": [120]}, "centre's_charge_e": {"intrinsic": 1.04, "Bader": 1.88}, "centre's_intrinsic_spin_population": 1.06, "dipole_moment_D": 0.09, "highest_filled_level_eV": -6.25, "orbital_gap_eV": 3.55, "zero_point_energy_kJ_per_mol": 7.8, "entropy_at_298_K_J_per_mol_K": 361, "strongest_harmonic_infrared_bands_[cm⁻¹,km/mol]": [[275, 19], [393, 78], [422, 118]], "atoms_Å": "Zr 0.000 0.000 0.000; Cl 1.102 -1.379 -1.514; Cl 0.056 2.307 -0.286; Br -1.224 -0.985 1.914"}}, {"species": "Cl", "name": "chlorine atom", "formula": "Cl", "smiles": "[Cl]", "spin": "doublet", "⟨S²⟩_in_ωB97M-V": 0.752}], "run_times": ["search over shapes, conformers and spins, with the learned potential OrbMol-v2, 2 runs (4 to 5 atoms): 11 to 16 s each on 4 vCPUs (AMD EPYC).", "PBE0-D3(BJ) relaxations and vibrations, in the DFT code, 3 runs (1 to 5 atoms): 5 to 1,005 s each on 4 vCPUs (AMD EPYC, Intel Xeon).", "single points in four functionals, with PBE0's charges and bond orders, in the DFT code, 3 runs (1 to 5 atoms): 7 to 199 s each on 4 vCPUs (AMD EPYC, Intel Xeon).", "PBE0 single points without and with spin–orbit coupling, in the DFT code, 3 runs (2 to 5 atoms): 3 to 92 s each on 4 vCPUs (AMD EPYC).", "CCSD(T) in a triple-zeta basis, and MP2 in a quadruple-zeta one, in the DFT code (5 atoms): 43 s on 16 vCPUs (AMD EPYC).", "CCSD(T) in a triple-zeta basis, and MP2 in a quadruple-zeta one, in the DFT code (4 atoms): 178 s on 8 vCPUs (AMD EPYC).", "CCSD(T) in a triple-zeta basis, and MP2 in a quadruple-zeta one, in the DFT code (1 atoms): 4 s on 4 vCPUs (AMD EPYC).", "PBE0-D3(BJ) single points of the two unrelaxed fragments, in the DFT code (4 atoms): 17 s on 4 vCPUs (AMD EPYC)."]}